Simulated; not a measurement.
{"formula": "BaPt2Cu", "space_group": "R-3m", "property": "Bader charges", "method": {"name": "r²SCAN, with Bader's analysis of the density", "program": "our DFT code", "known_error": "In our tests on over 100 crystals, our DFT code's and VASP's mean charges of an element differed by 0.01 e in the median, and by about 0.3 e at most, in perchlorates, where our DFT code's match a calculation with all the electrons."}, "notes": ["A Bader charge is not an oxidation state: in a salt it's usually smaller, and in an alloy it also counts how the atoms share the space.", "Our own script averages the atoms' charges, and gives any maximum of the density on a bond between two like atoms of a non-metal or metalloid to those atoms.", "Electrons between the atoms, as in an electride, count as an atom's unless the density has a maximum there.", "The values leave out spin–orbit coupling."], "structure": {"cell": {"a": 4.474, "c": 16.349}, "sites": [["Ba", "3a", 0, 0, 0], ["Pt", "6c", 0, 0, 0.1835], ["Cu", "3b", 0, 0, 0.5]], "relaxed_in": "r²SCAN", "starting_structure": "a calculated one from the Alexandria database"}, "values": {"mean_charges_e": {"Ba": 1.34, "Pt": -0.74, "Cu": 0.13}, "mean_basin_volumes_Å3": {"Ba": 28.4, "Pt": 24.7, "Cu": 16.6}}, "ground_state": {"method": "r²SCAN", "program": "our DFT code", "energy_above_hull_meV_per_atom": 102, "magnetic_order": "none"}, "run_times": {"this_property": ["Our DFT code, r²SCAN single point with Bader charges (4 atoms, 2,560 k-points): 43 s on 4 vCPUs (Intel Xeon)."]}}